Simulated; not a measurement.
{"material": "Mo₂B on AlGaN₂(0001)", "family": "contacts to nitride semiconductors", "design": {"semiconductor": "AlGaN2", "face": "(0001)", "contact": "Mo2B"}, "name": "Mo₂B on AlGaN₂(0001)", "semiconductor": "AlGaN2", "semiconductor_face": "(0001)", "contact": "Mo2B", "contact_structure": "relaxed from COD 1511240", "contact_space_group": "I4/mcm", "spin": "none, so any magnetic order is left out", "terminating_element": null, "segregated_element": null, "method": "Periodic cells of alternating semiconductor and contact, each with two interfaces and its own orientation of the contact, which takes the strain. The learned potential PET-MAD chose each cell's endings and arrangement. Our DFT code then relaxed all but the semiconductor's middle in r²SCAN (PAW, 480 eV). A barrier joins r²SCAN's Fermi level to the bulk's HSE06 band edges through the electrostatic potential in that middle, with spin–orbit coupling in the valence edge. It is the named face's, and the interface energy is the mean of that face's and the opposite one's. The interface energy is against the bulk semiconductor and the strained contact, whose strain energy is the learned potential's, at the chemical potentials given, which are in the middle of any range that is left free, and against the pure element for any added atoms. That with no reservoir has each cell at the potentials that favour it least, of those that the two crystals allow with the difference between the two mixed elements held as given. A relaxation has settled once its forces are under 0.12 eV/Å and the next step promises under 0.03 eV, or once they are under 0.35 eV/Å and two steps have gained under 0.03 eV.", "check_against_measurements": {"summary": "This method failed its comparison with measurements on such contacts. Against published electron barriers of 13 contacts on GaN and AlN, it was 1.16 eV off (root mean square), though studies of n-type and p-type layers differ by more than that among themselves. Within one study, the difference between two contacts was 1.00 eV off, which is worse than the 0.42 eV of predicting none. AlGaN₂, BN, most compounds and interface energies are unchecked. That comparison came before the search was made to favour stoichiometric faces, and a rerun of most of its cases was still worse than predicting none. The calculated gaps of GaN and AlN are 3.15 and 5.61 eV, against a measured 3.43 (Liu et al., MRS Proceedings) and 6.02 (Physical Review B 82, 075208, 2010). So these values are this method's, and aren't known to be a real contact's.", "properties": {}}, "notes": ["across this face the ordered alloy is a stack of pure planes, and each face is tried with only three of its four endings, so which parent compound's layer the contact meets, and a surplus of up to a plane, needn't be a preference", "on this polar face the barrier is rough, as the potential's slope in the semiconductor's middle is followed in a straight line to the face", "every interface is clean and at 0 K; the search lets the outer 3 to 4 Å of each crystal mix, which for a reactive metal can take up most or all of the contact, as that may be only 11 Å thick", "the search is short and can miss the lowest arrangement, and the barriers have no image lowering or band bending", "the k-mesh is shifted to leave out the zone's centre, so states at a band's very edge aren't sampled; a negative barrier means that the Fermi level lies in the band, and its size is rough", "VASP supplied the band edges' small steps from the k-mesh to the true extrema, and the spin–orbit shift", "the two mixed elements' chemical potentials differ as the energies of formation of AlN and GaN do, or as nearly as the contact allows", "in choosing the cells, any more or less N than a stoichiometric face has was priced at whichever end of the semiconductor's range of chemical potentials favours it least", "AlGaN₂ is an ordered crystal, which stands for the alloy with equal parts", "the search could add or remove outer atoms, so the element that meets the contact needn't be the one that usually ends this face"], "electron_barrier_eV": 1.28, "hole_barrier_eV": 2.9, "hse06_band_gap_eV": 4.18, "interface_energy_J_per_m2": 2.5, "interface_energy_with_no_reservoir_J_per_m2": 2.9, "values_are": "means over the cells", "cells_without_a_result": 0, "barrier_standard_error_eV": 0.24, "barrier_standard_error_is": "from these cells' scatter", "chemical_potentials_against_the_elements_eV": {"Al": -2.6, "Ga": -0.65, "N": -0.65, "Mo": -0.25, "B": -0.49}, "cells": [{"contact_face": "(101)", "contact_strains_percent": [0.6, -1.6], "area_angstrom2": 60.0, "formula": "Al28B26Ga29Mo48N61", "electron_barrier_eV": 1.31, "hole_barrier_eV": 2.88, "interface_energy_J_per_m2": 2.2, "rough_electron_barrier_at_the_opposite_face_eV": 1.76, "k_mesh": [6, 2, 1], "largest_force_eV_per_angstrom": 0.073, "relaxation_settled": true, "thickest_mixed_layer_angstrom": 0.0, "contact_atoms": 74, "contact_atoms_over_3.6_angstrom_from_the_semiconductors": 46, "structure_from_the_learned_potential": {"lattice_angstrom": [[0.0, 5.448, 0.0], [-11.009, -2.724, 0.0], [0.67, -0.616, 36.499]], "species": ["Mo", "Mo", "Mo", "B", "B", "B", "Mo", "Mo", "Mo", "B", "B", "B", "Mo", "Mo", "Mo", "Mo", "Mo", "Mo", "B", "N", "N", "N", "N", "N", "N", "N", "Ga", "Ga", "Ga", "Ga", "Ga", "Ga", "Ga", "N", "N", "N", "N", "N", "N", "N", "Al", "Al", "Al", "Al", "Al", "Al", "Al", "N", "N", "N", "N", "N", "N", "N", "Ga", "Ga", "Ga", "Ga", "Ga", "Ga", "Ga", "N", "N", "N", "N", "N", "N", "N", "Al", "Al", "Al", "Al", "Al", "Al", "Al", "N", "N", "N", "N", "N", "N", "N", "Ga", "Ga", "Ga", "Ga", "Ga", "Ga", "Ga", "N", "N", "N", "N", "N", "N", "N", "Al", "Al", "Al", "Al", "Al", "Al", "Al", "N", "N", "N", "N", "N", "N", "N", "Ga", "Ga", "Ga", "Ga", "Ga", "Ga", "Ga", "Al", "N", "N", "N", "Al", "N", "N", "N", "Al", "Al", "N", "Al", "Al", "Al", "N", "N", "N", "Ga", "N", "N", "B", "B", "B", "Mo", "Mo", "Mo", "B", "Mo", "Mo", "Mo", "Mo", "Mo", "Mo", "B", "B", "B", "Mo", "Mo", "Mo", "Mo", "Mo", "Mo", "B", "B", "B", "Mo", "Mo", "Mo", "Mo", "Mo", "Mo", "B", "B", "B", "Mo", "Mo", "Mo", "Mo", "Mo", "Mo", "B", "B", "B", "Mo", "Mo", "Mo", "Mo", "Mo", "Mo", "B", "B", "B", "Mo", "Mo", "Mo"], "cartesian_positions_angstrom": [[-5.686, 2.121, -14.812], [-1.987, 4.882, -14.787], [-9.36, -0.575, -14.741], [-4.108, 3.934, -14.398], [-7.773, 1.224, -14.297], [-0.458, 1.19, -14.27], [-6.38, -0.693, -14.211], [-2.731, 2.039, -14.201], [-10.069, 2.032, -14.099], [-2.89, 3.884, -13.015], [-10.246, -1.535, -12.914], [-6.508, 1.175, -12.908], [-4.12, 0.224, -12.847], [-0.718, 2.966, -12.787], [-7.832, 3.029, -12.768], [-4.894, 2.998, -12.435], [-8.65, 0.211, -12.366], [-1.263, 0.273, -12.288], [-6.375, -0.265, -11.901], [-3.122, 0.047, -10.693], [-1.477, 2.701, -10.648], [-7.896, 2.728, -10.578], [-0.11, -0.007, -10.471], [-9.4, 0.013, -10.478], [-4.726, 2.72, -10.441], [-6.286, -0.06, -10.423], [-3.078, 1.824, -9.945], [-9.495, 1.865, -9.905], [-10.986, -0.918, -9.852], [-6.348, 1.813, -9.859], [-4.64, -0.884, -9.829], [-1.606, 4.452, -9.821], [-7.876, -0.978, -9.762], [-3.125, 1.815, -7.957], [-9.444, 1.825, -7.926], [-6.302, 1.811, -7.908], [-11.005, -0.902, -7.896], [-1.598, 4.525, -7.896], [-4.699, -0.895, -7.9], [-7.864, -0.917, -7.852], [-4.708, 2.716, -7.347], [-0.004, 0.001, -7.327], [-9.444, 0.014, -7.31], [-1.574, 2.712, -7.308], [-3.141, 0.016, -7.306], [-6.284, 0.001, -7.301], [-7.874, 2.709, -7.293], [-9.439, 0.004, -5.428], [-6.287, -0.0, -5.425], [-7.866, 2.719, -5.418], [-3.145, 0.007, -5.429], [-4.716, 2.723, -5.454], [-0.004, -0.001, -5.44], [-1.577, 2.723, -5.429], [-11.011, -0.909, -4.756], [-7.866, -0.906, -4.755], [-9.443, 1.817, -4.75], [-4.715, -0.912, -4.757], [-6.286, 1.818, -4.755], [-1.573, 4.542, -4.755], [-3.149, 1.82, -4.752], [-11.009, -0.908, -2.798], [-7.864, -0.908, -2.798], [-9.436, 1.816, -2.798], [-4.718, -0.908, -2.798], [-6.291, 1.816, -2.798], [-1.573, 4.54, -2.798], [-3.145, 1.816, -2.798], [-9.436, 0.0, -2.226], [-6.291, 0.0, -2.226], [-7.864, 2.724, -2.226], [-3.145, 0.0, -2.226], [-4.718, 2.724, -2.226], [0.0, 0.0, -2.226], [-1.573, 2.724, -2.226], [-9.436, 0.0, -0.334], [-6.291, 0.0, -0.334], [-7.864, 2.724, -0.334], [-3.145, 0.0, -0.334], [-4.718, 2.724, -0.334], [0.0, 0.0, -0.334], [-1.573, 2.724, -0.334], [-11.009, -0.908, 0.334], [-7.864, -0.908, 0.334], [-9.436, 1.816, 0.334], [-4.718, -0.908, 0.334], [-6.291, 1.816, 0.334], [-1.573, 4.54, 0.334], [-3.145, 1.816, 0.334], [-11.009, -0.908, 2.3], [-7.864, -0.908, 2.3], [-9.436, 1.816, 2.3], [-4.718, -0.908, 2.3], [-6.291, 1.816, 2.3], [-1.573, 4.54, 2.3], [-3.145, 1.816, 2.3], [-9.436, 0.0, 2.872], [-6.291, 0.0, 2.872], [-7.864, 2.724, 2.872], [-3.145, 0.0, 2.872], [-4.718, 2.724, 2.872], [0.0, 0.0, 2.872], [-1.573, 2.724, 2.872], [-9.433, -0.017, 4.754], [-6.287, -0.005, 4.78], [-7.86, 2.705, 4.78], [-3.156, 0.023, 4.789], [-4.724, 2.732, 4.782], [-0.001, -0.002, 4.767], [-1.576, 2.739, 4.788], [-11.004, -0.907, 5.401], [-7.863, -0.918, 5.401], [-9.444, 1.79, 5.381], [-4.716, -0.907, 5.454], [-6.278, 1.804, 5.431], [-1.583, 4.567, 5.418], [-3.155, 1.844, 5.451], [-7.872, 2.679, 7.866], [-7.876, -0.957, 7.367], [-1.572, 4.615, 7.408], [-10.989, -0.916, 7.372], [0.018, 0.012, 7.929], [-3.142, 1.899, 7.44], [-4.714, -0.896, 7.434], [-6.284, 1.784, 7.441], [-1.522, 2.792, 7.912], [-3.16, 0.083, 7.974], [-9.453, 1.743, 7.366], [-6.32, -0.057, 7.981], [-4.743, 2.749, 8.068], [-9.418, -0.065, 7.997], [-1.159, 2.967, 9.729], [-3.227, 0.287, 9.83], [-6.445, -0.305, 9.836], [-9.228, 2.478, 10.05], [-9.311, -0.214, 9.908], [-5.047, 2.864, 9.987], [-5.717, 4.088, 10.525], [-1.959, 2.342, 10.717], [-2.073, 0.472, 10.783], [-6.808, 1.578, 10.885], [-10.953, -1.232, 10.876], [-3.435, 4.083, 11.025], [-9.422, 0.553, 11.156], [-7.836, -1.079, 11.278], [-4.089, 1.505, 11.389], [-0.554, 4.267, 11.418], [-9.182, 2.371, 12.66], [-5.483, -0.382, 12.711], [-1.878, 2.349, 12.877], [-7.734, 0.56, 12.8], [-4.11, 3.23, 12.995], [-0.359, 0.556, 12.989], [-9.909, -0.38, 13.227], [-6.238, 2.32, 13.25], [-2.522, -0.385, 13.28], [-3.941, 1.492, 14.494], [-7.617, -1.204, 14.404], [-0.245, 4.206, 14.486], [-2.36, 3.293, 14.969], [-6.037, 0.558, 14.898], [-9.72, -2.163, 14.854], [-4.625, 4.156, 15.076], [-8.282, 1.435, 15.015], [-0.935, 1.414, 15.13], [-6.137, 2.399, 16.34], [-9.772, -0.319, 16.333], [-2.454, -0.326, 16.364], [-4.722, 0.556, 16.468], [-8.377, 3.28, 16.424], [-1.043, 3.283, 16.471], [-6.802, -0.427, 16.905], [-10.44, 2.305, 16.923], [-3.128, 2.295, 16.941], [-4.484, 4.258, 18.096], [-8.144, 1.532, 18.091], [-0.787, 1.537, 18.106], [-2.868, 0.548, 18.571], [-6.554, 3.276, 18.577], [-10.205, 0.556, 18.588], [-5.154, 1.426, 18.67], [-8.815, -1.299, 18.672], [-1.451, 4.154, 18.675], [-6.674, -0.311, 19.965], [-10.316, 2.411, 20.009], [-2.986, 2.415, 19.944], [-5.271, 3.277, 20.071], [-8.935, 0.555, 20.097], [-1.593, 0.561, 20.065], [-7.352, 2.309, 20.563], [0.006, 2.309, 20.565], [-3.659, -0.417, 20.529]]}, "structure_relaxed_in_r2scan": {"lattice_angstrom": [[0.0, 5.448, 0.0], [-11.009, -2.724, 0.0], [0.695, -0.589, 36.515]], "species": ["Mo", "Mo", "Mo", "B", "B", "B", "Mo", "Mo", "Mo", "B", "B", "B", "Mo", "Mo", "Mo", "Mo", "Mo", "Mo", "B", "N", "N", "N", "N", "N", "N", "N", "Ga", "Ga", "Ga", "Ga", "Ga", "Ga", "Ga", "N", "N", "N", "N", "N", "N", "N", "Al", "Al", "Al", "Al", "Al", "Al", "Al", "N", "N", "N", "N", "N", "N", "N", "Ga", "Ga", "Ga", "Ga", "Ga", "Ga", "Ga", "N", "N", "N", "N", "N", "N", "N", "Al", "Al", "Al", "Al", "Al", "Al", "Al", "N", "N", "N", "N", "N", "N", "N", "Ga", "Ga", "Ga", "Ga", "Ga", "Ga", "Ga", "N", "N", "N", "N", "N", "N", "N", "Al", "Al", "Al", "Al", "Al", "Al", "Al", "N", "N", "N", "N", "N", "N", "N", "Ga", "Ga", "Ga", "Ga", "Ga", "Ga", "Ga", "Al", "N", "N", "N", "Al", "N", "N", "N", "Al", "Al", "N", "Al", "Al", "Al", "N", "N", "N", "Ga", "N", "N", "B", "B", "B", "Mo", "Mo", "Mo", "B", "Mo", "Mo", "Mo", "Mo", "Mo", "Mo", "B", "B", "B", "Mo", "Mo", "Mo", "Mo", "Mo", "Mo", "B", "B", "B", "Mo", "Mo", "Mo", "Mo", "Mo", "Mo", "B", "B", "B", "Mo", "Mo", "Mo", "Mo", "Mo", "Mo", "B", "B", "B", "Mo", "Mo", "Mo", "Mo", "Mo", "Mo", "B", "B", "B", "Mo", "Mo", "Mo"], "cartesian_positions_angstrom": [[-5.77, 2.058, -14.811], [-2.048, 4.802, -14.851], [-9.45, -0.668, -14.788], [-4.174, 3.885, -14.436], [-7.839, 1.131, -14.34], [-0.518, 1.094, -14.306], [-6.464, -0.776, -14.12], [-2.773, 1.989, -14.209], [-10.121, 1.953, -14.114], [-2.896, 3.864, -13.037], [-10.296, -1.62, -12.926], [-6.52, 1.15, -12.91], [-4.151, 0.185, -12.886], [-0.749, 2.868, -12.838], [-7.926, 2.891, -12.779], [-4.848, 2.88, -12.483], [-8.751, 0.109, -12.476], [-1.322, 0.15, -12.322], [-6.271, -0.145, -11.852], [-3.107, 0.056, -10.657], [-1.473, 2.741, -10.606], [-7.884, 2.754, -10.562], [-0.113, 0.0, -10.471], [-9.363, 0.016, -10.465], [-4.731, 2.725, -10.449], [-6.276, -0.048, -10.384], [-3.064, 1.838, -9.951], [-9.484, 1.864, -9.933], [-10.97, -0.902, -9.88], [-6.343, 1.833, -9.85], [-4.619, -0.882, -9.848], [-1.599, 4.478, -9.798], [-7.868, -0.952, -9.762], [-3.125, 1.823, -7.936], [-9.44, 1.833, -7.916], [-6.298, 1.821, -7.883], [-11.0, -0.895, -7.887], [-1.592, 4.535, -7.86], [-4.694, -0.892, -7.887], [-7.857, -0.911, -7.829], [-4.704, 2.726, -7.345], [0.004, 0.012, -7.334], [-9.44, 0.02, -7.32], [-1.567, 2.716, -7.313], [-3.14, 0.023, -7.307], [-6.279, 0.006, -7.306], [-7.874, 2.716, -7.298], [-9.436, 0.009, -5.42], [-6.282, 0.002, -5.415], [-7.864, 2.722, -5.408], [-3.143, 0.012, -5.416], [-4.713, 2.727, -5.439], [0.001, 0.003, -5.43], [-1.572, 2.725, -5.418], [-11.006, -0.906, -4.765], [-7.863, -0.904, -4.765], [-9.44, 1.819, -4.758], [-4.712, -0.908, -4.763], [-6.284, 1.82, -4.763], [-1.569, 4.544, -4.765], [-3.145, 1.824, -4.758], [-11.009, -0.908, -2.798], [-7.864, -0.908, -2.798], [-9.436, 1.816, -2.798], [-4.718, -0.908, -2.798], [-6.291, 1.816, -2.798], [-1.573, 4.54, -2.798], [-3.145, 1.816, -2.798], [-9.436, 0.0, -2.226], [-6.291, 0.0, -2.226], [-7.864, 2.724, -2.226], [-3.145, 0.0, -2.226], [-4.718, 2.724, -2.226], [0.0, 0.0, -2.226], [-1.573, 2.724, -2.226], [-9.436, 0.0, -0.334], [-6.291, 0.0, -0.334], [-7.864, 2.724, -0.334], [-3.145, 0.0, -0.334], [-4.718, 2.724, -0.334], [0.0, 0.0, -0.334], [-1.573, 2.724, -0.334], [-11.009, -0.908, 0.334], [-7.864, -0.908, 0.334], [-9.436, 1.816, 0.334], [-4.718, -0.908, 0.334], [-6.291, 1.816, 0.334], [-1.573, 4.54, 0.334], [-3.145, 1.816, 0.334], [-11.009, -0.908, 2.3], [-7.864, -0.908, 2.3], [-9.436, 1.816, 2.3], [-4.718, -0.908, 2.3], [-6.291, 1.816, 2.3], [-1.573, 4.54, 2.3], [-3.145, 1.816, 2.3], [-9.436, 0.0, 2.872], [-6.291, 0.0, 2.872], [-7.864, 2.724, 2.872], [-3.145, 0.0, 2.872], [-4.718, 2.724, 2.872], [0.0, 0.0, 2.872], [-1.573, 2.724, 2.872], [-9.429, -0.012, 4.742], [-6.285, 0.001, 4.772], [-7.859, 2.709, 4.77], [-3.151, 0.028, 4.778], [-4.723, 2.739, 4.776], [0.003, 0.002, 4.754], [-1.573, 2.746, 4.776], [-11.001, -0.906, 5.404], [-7.863, -0.915, 5.408], [-9.444, 1.793, 5.395], [-4.712, -0.897, 5.459], [-6.28, 1.811, 5.444], [-1.575, 4.574, 5.433], [-3.151, 1.849, 5.455], [-7.88, 2.693, 7.894], [-7.869, -0.948, 7.356], [-1.566, 4.626, 7.402], [-10.986, -0.904, 7.346], [0.029, 0.034, 7.969], [-3.14, 1.911, 7.431], [-4.706, -0.872, 7.427], [-6.285, 1.802, 7.435], [-1.512, 2.801, 7.908], [-3.146, 0.093, 7.99], [-9.453, 1.75, 7.355], [-6.32, -0.036, 7.991], [-4.737, 2.77, 8.06], [-9.416, -0.062, 8.001], [-1.118, 2.942, 9.71], [-3.174, 0.288, 9.846], [-6.434, -0.28, 9.83], [-9.242, 2.459, 10.051], [-9.298, -0.218, 9.899], [-5.038, 2.891, 9.959], [-5.73, 4.092, 10.514], [-1.988, 2.374, 10.664], [-2.023, 0.428, 10.801], [-6.734, 1.581, 10.967], [-10.965, -1.262, 10.839], [-3.422, 4.082, 11.052], [-9.496, 0.536, 11.115], [-7.845, -1.088, 11.252], [-4.11, 1.514, 11.386], [-0.563, 4.203, 11.45], [-9.18, 2.303, 12.647], [-5.513, -0.416, 12.729], [-1.915, 2.263, 12.829], [-7.723, 0.524, 12.868], [-4.114, 3.201, 13.02], [-0.338, 0.51, 12.984], [-9.906, -0.423, 13.226], [-6.218, 2.298, 13.296], [-2.549, -0.421, 13.287], [-3.965, 1.445, 14.51], [-7.642, -1.255, 14.412], [-0.285, 4.152, 14.47], [-2.402, 3.234, 14.946], [-6.069, 0.513, 14.9], [-9.752, -2.215, 14.836], [-4.648, 4.125, 15.095], [-8.315, 1.408, 15.03], [-0.948, 1.395, 15.109], [-6.132, 2.351, 16.343], [-9.775, -0.38, 16.322], [-2.458, -0.385, 16.342], [-4.706, 0.522, 16.506], [-8.356, 3.237, 16.456], [-1.034, 3.238, 16.488], [-6.806, -0.449, 16.904], [-10.442, 2.28, 16.903], [-3.132, 2.274, 16.936], [-4.521, 4.198, 18.106], [-8.179, 1.466, 18.109], [-0.821, 1.475, 18.096], [-2.915, 0.504, 18.543], [-6.611, 3.237, 18.554], [-10.264, 0.514, 18.542], [-5.191, 1.404, 18.682], [-8.863, -1.328, 18.675], [-1.503, 4.126, 18.661], [-6.674, -0.375, 19.968], [-10.337, 2.342, 19.978], [-3.005, 2.358, 19.937], [-5.279, 3.244, 20.109], [-8.94, 0.509, 20.104], [-1.603, 0.52, 20.062], [-7.362, 2.275, 20.551], [-0.012, 2.278, 20.537], [-3.68, -0.438, 20.52]]}}, {"contact_face": "(100)", "contact_strains_percent": [-0.7, -1.6], "area_angstrom2": 51.4, "formula": "Al24B19Ga24Mo40N50", "electron_barrier_eV": 1.69, "hole_barrier_eV": 2.5, "interface_energy_J_per_m2": 2.62, "rough_electron_barrier_at_the_opposite_face_eV": 1.03, "k_mesh": [6, 4, 1], "largest_force_eV_per_angstrom": 0.056, "relaxation_settled": true, "thickest_mixed_layer_angstrom": 0.0, "contact_atoms": 59, "contact_atoms_over_3.6_angstrom_from_the_semiconductors": 38, "structure_from_the_learned_potential": {"lattice_angstrom": [[0.0, 5.448, 0.0], [-9.436, 0.0, 0.0], [-1.989, -2.559, 34.973]], "species": ["B", "B", "B", "B", "Mo", "Mo", "Mo", "Mo", "Mo", "Mo", "Mo", "Mo", "B", "B", "B", "N", "N", "N", "N", "N", "N", "Ga", "Ga", "Ga", "Ga", "Ga", "Ga", "N", "N", "N", "N", "N", "N", "Al", "Al", "Al", "Al", "Al", "Al", "N", "N", "N", "N", "N", "N", "Ga", "Ga", "Ga", "Ga", "Ga", "Ga", "N", "N", "N", "N", "N", "N", "Al", "Al", "Al", "Al", "Al", "Al", "N", "N", "N", "N", "N", "N", "Ga", "Ga", "Ga", "Ga", "Ga", "Ga", "N", "N", "N", "N", "N", "N", "Al", "Al", "Al", "Al", "Al", "Al", "N", "N", "N", "N", "N", "N", "Ga", "Ga", "Ga", "Ga", "Ga", "Ga", "Al", "N", "N", "N", "Al", "Al", "Al", "Al", "N", "N", "N", "Al", "N", "N", "Mo", "Mo", "Mo", "Mo", "Mo", "Mo", "Mo", "Mo", "B", "B", "B", "B", "Mo", "Mo", "Mo", "Mo", "Mo", "Mo", "Mo", "Mo", "B", "B", "B", "B", "Mo", "Mo", "Mo", "Mo", "Mo", "Mo", "Mo", "Mo", "B", "B", "B", "B", "Mo", "Mo", "Mo", "Mo", "Mo", "Mo", "Mo", "Mo"], "cartesian_positions_angstrom": [[-4.479, 2.891, -14.519], [-7.264, 2.855, -14.454], [-2.551, 2.905, -14.45], [-9.21, 2.853, -14.43], [-5.826, 4.614, -13.662], [-3.543, 1.025, -13.616], [-1.142, 4.61, -13.603], [-8.236, 0.973, -13.448], [-5.817, 2.058, -12.738], [-1.226, 2.039, -12.672], [-3.587, 3.762, -12.56], [-8.202, 3.718, -12.568], [-2.337, 0.153, -11.962], [-6.731, 0.077, -11.902], [-0.245, 0.126, -11.803], [-4.718, 2.706, -10.766], [-3.055, 5.319, -10.647], [-1.562, 2.641, -10.569], [-7.873, 2.832, -10.552], [-6.364, 0.071, -10.454], [-0.022, 5.429, -10.338], [-3.159, 1.774, -9.964], [-4.772, 4.52, -9.958], [-9.401, 1.852, -9.84], [-6.328, 1.911, -9.855], [-1.555, 4.401, -9.784], [-7.878, 4.55, -9.716], [-4.717, 4.54, -8.005], [-3.158, 1.796, -7.988], [-6.286, 1.842, -7.925], [-9.424, 1.821, -7.881], [-1.58, 4.513, -7.869], [-7.86, 4.55, -7.816], [-4.705, 2.728, -7.346], [-3.155, 5.442, -7.341], [-6.273, 0.015, -7.316], [-1.582, 2.696, -7.308], [-0.012, 0.006, -7.279], [-7.864, 2.725, -7.27], [-6.276, 5.455, -5.442], [-7.86, 2.72, -5.406], [-3.155, 5.45, -5.459], [-4.713, 2.732, -5.464], [-0.009, 0.0, -5.411], [-1.584, 2.713, -5.433], [-7.859, 4.547, -4.751], [-9.442, 1.817, -4.742], [-4.715, 4.54, -4.753], [-6.28, 1.82, -4.75], [-1.584, 4.536, -4.756], [-3.153, 1.812, -4.754], [-7.864, 4.54, -2.798], [-9.436, 1.816, -2.798], [-4.718, 4.54, -2.798], [-6.291, 1.816, -2.798], [-1.573, 4.54, -2.798], [-3.145, 1.816, -2.798], [-6.291, 5.448, -2.226], [-7.864, 2.724, -2.226], [-3.145, 5.448, -2.226], [-4.718, 2.724, -2.226], [0.0, 0.0, -2.226], [-1.573, 2.724, -2.226], [-6.291, 5.448, -0.334], [-7.864, 2.724, -0.334], [-3.145, 5.448, -0.334], [-4.718, 2.724, -0.334], [0.0, 0.0, -0.334], [-1.573, 2.724, -0.334], [-7.864, 4.54, 0.334], [-9.436, 1.816, 0.334], [-4.718, 4.54, 0.334], [-6.291, 1.816, 0.334], [-1.573, 4.54, 0.334], [-3.145, 1.816, 0.334], [-7.864, 4.54, 2.3], [-9.436, 1.816, 2.3], [-4.718, 4.54, 2.3], [-6.291, 1.816, 2.3], [-1.573, 4.54, 2.3], [-3.145, 1.816, 2.3], [-6.291, 5.448, 2.872], [-7.864, 2.724, 2.872], [-3.145, 5.448, 2.872], [-4.718, 2.724, 2.872], [0.0, 0.0, 2.872], [-1.573, 2.724, 2.872], [-6.269, 5.44, 4.768], [-7.865, 2.726, 4.742], [-3.146, 5.451, 4.824], [-4.692, 2.734, 4.803], [-0.025, -0.008, 4.768], [-1.601, 2.733, 4.803], [-7.865, 4.548, 5.355], [-9.442, 1.822, 5.357], [-4.712, 4.543, 5.475], [-6.287, 1.822, 5.356], [-1.58, 4.543, 5.475], [-3.146, 1.802, 5.474], [-7.864, 2.784, 7.851], [-6.305, 1.831, 7.294], [0.014, 1.832, 7.295], [-7.864, 4.565, 7.299], [-9.379, 0.058, 7.896], [-6.35, 0.058, 7.896], [-4.777, 2.666, 7.99], [-1.515, 2.667, 7.99], [-1.557, 4.536, 7.534], [-4.735, 4.536, 7.536], [-3.146, 1.752, 7.606], [-3.146, 5.353, 8.304], [-9.193, 0.225, 9.76], [-6.535, 0.222, 9.76], [-5.437, 3.973, 10.279], [-0.851, 3.971, 10.282], [-3.144, 2.288, 10.3], [-7.862, 1.922, 10.425], [-7.862, 4.71, 11.117], [-5.402, 1.222, 11.121], [-0.888, 1.224, 11.124], [-3.144, 4.817, 11.224], [-6.46, 3.023, 12.071], [-9.265, 3.024, 12.073], [-4.476, 3.067, 12.122], [-1.815, 3.068, 12.123], [-7.862, 1.271, 12.976], [-3.144, 1.316, 12.98], [-0.791, 4.903, 13.081], [-5.497, 4.904, 13.08], [-5.508, 2.096, 13.97], [-0.78, 2.095, 13.973], [-3.144, 3.955, 13.902], [-7.862, 3.924, 13.866], [-4.21, 0.33, 14.881], [-8.914, 0.316, 14.868], [-6.813, 0.317, 14.867], [-2.075, 0.327, 14.881], [-5.505, 3.995, 15.825], [-0.782, 3.994, 15.834], [-7.864, 2.157, 15.812], [-3.138, 2.153, 15.82], [-7.862, 4.878, 16.735], [-3.141, 4.879, 16.744], [-5.502, 1.273, 16.722], [-0.782, 1.262, 16.732], [-6.802, 3.05, 17.677], [-2.081, 3.041, 17.689], [-8.936, 3.049, 17.682], [-4.187, 3.043, 17.678], [-7.868, 1.213, 18.662], [-3.13, 1.196, 18.676], [-0.792, 4.824, 18.604], [-5.494, 4.826, 18.57], [-0.785, 2.176, 19.501], [-5.489, 2.175, 19.451], [-7.872, 4.023, 19.57], [-3.141, 3.996, 19.573]]}, "structure_relaxed_in_r2scan": {"lattice_angstrom": [[0.0, 5.448, 0.0], [-9.436, 0.0, 0.0], [-1.992, -2.553, 35.14]], "species": ["B", "B", "B", "B", "Mo", "Mo", "Mo", "Mo", "Mo", "Mo", "Mo", "Mo", "B", "B", "B", "N", "N", "N", "N", "N", "N", "Ga", "Ga", "Ga", "Ga", "Ga", "Ga", "N", "N", "N", "N", "N", "N", "Al", "Al", "Al", "Al", "Al", "Al", "N", "N", "N", "N", "N", "N", "Ga", "Ga", "Ga", "Ga", "Ga", "Ga", "N", "N", "N", "N", "N", "N", "Al", "Al", "Al", "Al", "Al", "Al", "N", "N", "N", "N", "N", "N", "Ga", "Ga", "Ga", "Ga", "Ga", "Ga", "N", "N", "N", "N", "N", "N", "Al", "Al", "Al", "Al", "Al", "Al", "N", "N", "N", "N", "N", "N", "Ga", "Ga", "Ga", "Ga", "Ga", "Ga", "Al", "N", "N", "N", "Al", "Al", "Al", "Al", "N", "N", "N", "Al", "N", "N", "Mo", "Mo", "Mo", "Mo", "Mo", "Mo", "Mo", "Mo", "B", "B", "B", "B", "Mo", "Mo", "Mo", "Mo", "Mo", "Mo", "Mo", "Mo", "B", "B", "B", "B", "Mo", "Mo", "Mo", "Mo", "Mo", "Mo", "Mo", "Mo", "B", "B", "B", "B", "Mo", "Mo", "Mo", "Mo", "Mo", "Mo", "Mo", "Mo"], "cartesian_positions_angstrom": [[-4.462, 2.881, -14.6], [-7.292, 2.831, -14.53], [-2.537, 2.885, -14.514], [-9.204, 2.825, -14.478], [-5.835, 4.55, -13.703], [-3.55, 1.011, -13.671], [-1.153, 4.569, -13.626], [-8.238, 0.93, -13.462], [-5.825, 2.008, -12.833], [-1.24, 2.004, -12.722], [-3.643, 3.664, -12.605], [-8.176, 3.674, -12.65], [-2.386, 0.106, -11.985], [-6.692, 0.086, -11.904], [-0.211, 0.088, -11.816], [-4.697, 2.715, -10.707], [-3.048, 5.334, -10.623], [-1.563, 2.634, -10.55], [-7.889, 2.844, -10.519], [-6.353, 0.053, -10.447], [-0.039, 5.436, -10.34], [-3.151, 1.769, -9.95], [-4.752, 4.523, -9.955], [-9.406, 1.853, -9.843], [-6.325, 1.919, -9.9], [-1.554, 4.396, -9.79], [-7.885, 4.558, -9.726], [-4.715, 4.545, -7.974], [-3.156, 1.795, -7.946], [-6.286, 1.845, -7.922], [-9.427, 1.822, -7.858], [-1.579, 4.513, -7.851], [-7.863, 4.556, -7.806], [-4.709, 2.73, -7.351], [-3.152, 5.441, -7.335], [-6.275, 0.023, -7.328], [-1.581, 2.697, -7.307], [-0.011, 0.008, -7.284], [-7.86, 2.727, -7.288], [-6.277, 5.457, -5.434], [-7.858, 2.722, -5.404], [-3.152, 5.449, -5.439], [-4.713, 2.732, -5.45], [-0.007, -0.0, -5.401], [-1.581, 2.714, -5.418], [-7.857, 4.546, -4.761], [-9.438, 1.817, -4.75], [-4.716, 4.54, -4.759], [-6.28, 1.821, -4.758], [-1.581, 4.535, -4.759], [-3.152, 1.813, -4.759], [-7.864, 4.54, -2.798], [-9.436, 1.816, -2.798], [-4.718, 4.54, -2.798], [-6.291, 1.816, -2.798], [-1.573, 4.54, -2.798], [-3.145, 1.816, -2.798], [-6.291, 5.448, -2.226], [-7.864, 2.724, -2.226], [-3.145, 5.448, -2.226], [-4.718, 2.724, -2.226], [0.0, 0.0, -2.226], [-1.573, 2.724, -2.226], [-6.291, 5.448, -0.334], [-7.864, 2.724, -0.334], [-3.145, 5.448, -0.334], [-4.718, 2.724, -0.334], [0.0, 0.0, -0.334], [-1.573, 2.724, -0.334], [-7.864, 4.54, 0.334], [-9.436, 1.816, 0.334], [-4.718, 4.54, 0.334], [-6.291, 1.816, 0.334], [-1.573, 4.54, 0.334], [-3.145, 1.816, 0.334], [-7.864, 4.54, 2.3], [-9.436, 1.816, 2.3], [-4.718, 4.54, 2.3], [-6.291, 1.816, 2.3], [-1.573, 4.54, 2.3], [-3.145, 1.816, 2.3], [-6.291, 5.448, 2.872], [-7.864, 2.724, 2.872], [-3.145, 5.448, 2.872], [-4.718, 2.724, 2.872], [0.0, 0.0, 2.872], [-1.573, 2.724, 2.872], [-6.279, 5.445, 4.756], [-7.863, 2.728, 4.743], [-3.146, 5.445, 4.777], [-4.701, 2.73, 4.775], [-0.012, -0.003, 4.756], [-1.59, 2.73, 4.775], [-7.864, 4.545, 5.399], [-9.439, 1.823, 5.402], [-4.712, 4.543, 5.464], [-6.288, 1.823, 5.402], [-1.578, 4.543, 5.463], [-3.146, 1.799, 5.467], [-7.864, 2.78, 7.948], [-6.298, 1.836, 7.336], [0.006, 1.836, 7.335], [-7.864, 4.566, 7.338], [-9.393, 0.049, 7.939], [-6.334, 0.049, 7.939], [-4.743, 2.694, 8.009], [-1.548, 2.694, 8.008], [-1.56, 4.55, 7.453], [-4.73, 4.55, 7.455], [-3.146, 1.764, 7.476], [-3.145, 5.383, 8.177], [-9.206, 0.174, 9.822], [-6.521, 0.178, 9.821], [-5.436, 3.889, 10.403], [-0.855, 3.883, 10.399], [-3.143, 2.214, 10.452], [-7.863, 1.778, 10.48], [-7.862, 4.596, 11.183], [-5.395, 1.127, 11.217], [-0.893, 1.13, 11.214], [-3.142, 4.765, 11.273], [-6.443, 2.964, 12.174], [-9.281, 2.965, 12.175], [-4.491, 3.019, 12.248], [-1.798, 3.022, 12.248], [-7.863, 1.243, 13.032], [-3.141, 1.277, 13.08], [-0.791, 4.883, 13.22], [-5.494, 4.885, 13.217], [-5.512, 2.045, 14.108], [-0.777, 2.05, 14.105], [-3.144, 3.918, 13.991], [-7.86, 3.908, 13.907], [-4.171, 0.309, 14.991], [-8.859, 0.289, 14.967], [-6.864, 0.291, 14.966], [-2.111, 0.308, 14.99], [-5.511, 3.988, 15.927], [-0.771, 3.987, 15.929], [-7.863, 2.133, 15.927], [-3.139, 2.149, 15.923], [-7.86, 4.868, 16.858], [-3.14, 4.864, 16.862], [-5.507, 1.268, 16.844], [-0.774, 1.262, 16.844], [-6.84, 3.031, 17.799], [-2.099, 3.024, 17.8], [-8.903, 3.029, 17.8], [-4.161, 3.025, 17.786], [-7.869, 1.19, 18.802], [-3.127, 1.192, 18.817], [-0.795, 4.794, 18.705], [-5.482, 4.782, 18.676], [-0.79, 2.16, 19.603], [-5.478, 2.162, 19.552], [-7.889, 4.01, 19.711], [-3.136, 3.984, 19.694]]}}, {"contact_face": "(301)", "contact_strains_percent": [2.9, -1.6], "area_angstrom2": 42.8, "formula": "Al20B16Ga20Mo30N43", "electron_barrier_eV": 0.84, "hole_barrier_eV": 3.34, "interface_energy_J_per_m2": 2.67, "rough_electron_barrier_at_the_opposite_face_eV": 0.86, "k_mesh": [6, 4, 1], "largest_force_eV_per_angstrom": 0.112, "relaxation_settled": true, "thickest_mixed_layer_angstrom": 0.0, "contact_atoms": 46, "contact_atoms_over_3.6_angstrom_from_the_semiconductors": 27, "structure_from_the_learned_potential": {"lattice_angstrom": [[0.0, 5.448, 0.0], [-7.864, -2.724, 0.0], [-0.305, -1.031, 34.699]], "species": ["Mo", "Mo", "B", "Mo", "Mo", "B", "Mo", "Mo", "B", "Mo", "Mo", "B", "B", "N", "N", "N", "N", "N", "Ga", "Ga", "Ga", "Ga", "Ga", "N", "N", "N", "N", "N", "Al", "Al", "Al", "Al", "Al", "N", "N", "N", "N", "N", "Ga", "Ga", "Ga", "Ga", "Ga", "N", "N", "N", "N", "N", "Al", "Al", "Al", "Al", "Al", "N", "N", "N", "N", "N", "Ga", "Ga", "Ga", "Ga", "Ga", "N", "N", "N", "N", "N", "Al", "Al", "Al", "Al", "Al", "N", "N", "N", "N", "N", "Ga", "Ga", "Ga", "Ga", "Ga", "N", "N", "Al", "N", "Al", "N", "Al", "Al", "Al", "N", "N", "N", "N", "Mo", "Mo", "B", "Mo", "Mo", "B", "Mo", "Mo", "B", "Mo", "Mo", "B", "Mo", "Mo", "B", "Mo", "Mo", "B", "Mo", "Mo", "B", "Mo", "Mo", "B", "Mo", "Mo", "B", "Mo", "Mo", "B", "Mo", "Mo", "B"], "cartesian_positions_angstrom": [[-3.779, 3.877, -14.771], [-1.164, 2.864, -14.716], [-7.651, 2.009, -14.238], [-6.099, 0.281, -14.014], [-3.435, 1.138, -13.847], [-1.922, -0.705, -13.373], [-0.367, 1.007, -12.96], [-5.623, 2.893, -13.021], [-4.493, -0.638, -12.771], [-2.96, 3.091, -12.243], [-0.107, 3.767, -12.189], [-6.273, -0.577, -12.02], [-3.093, -0.042, -11.968], [-4.645, 2.735, -10.666], [-0.063, 5.405, -10.611], [-6.35, -0.047, -10.593], [-1.574, 2.785, -10.552], [-3.096, 0.02, -10.469], [-6.245, 1.856, -9.965], [-4.708, -0.926, -9.88], [-0.056, 1.748, -9.868], [-3.144, 1.811, -9.787], [-1.562, 4.556, -9.743], [-6.28, 1.818, -7.994], [-0.009, 1.806, -7.933], [-4.719, -0.906, -7.935], [-3.144, 1.819, -7.882], [-1.572, 4.54, -7.841], [-6.293, 0.006, -7.346], [-4.73, 2.728, -7.318], [-7.844, 2.72, -7.31], [-1.566, 2.717, -7.283], [-3.157, -0.003, -7.282], [-6.294, 0.006, -5.463], [-3.153, 0.0, -5.42], [-4.725, 2.726, -5.445], [0.01, 0.0, -5.438], [-1.571, 2.719, -5.42], [-7.857, -0.908, -4.75], [-4.728, -0.907, -4.752], [-6.289, 1.813, -4.749], [-1.57, 4.542, -4.75], [-3.151, 1.82, -4.746], [-7.864, -0.908, -2.798], [-4.718, -0.908, -2.798], [-6.291, 1.816, -2.798], [-1.573, 4.54, -2.798], [-3.145, 1.816, -2.798], [-6.291, 0.0, -2.226], [-3.145, 0.0, -2.226], [-4.718, 2.724, -2.226], [0.0, 0.0, -2.226], [-1.573, 2.724, -2.226], [-6.291, 0.0, -0.334], [-3.145, 0.0, -0.334], [-4.718, 2.724, -0.334], [0.0, 0.0, -0.334], [-1.573, 2.724, -0.334], [-7.864, -0.908, 0.334], [-4.718, -0.908, 0.334], [-6.291, 1.816, 0.334], [-1.573, 4.54, 0.334], [-3.145, 1.816, 0.334], [-7.864, -0.908, 2.3], [-4.718, -0.908, 2.3], [-6.291, 1.816, 2.3], [-1.573, 4.54, 2.3], [-3.145, 1.816, 2.3], [-6.291, 0.0, 2.872], [-3.145, 0.0, 2.872], [-4.718, 2.724, 2.872], [0.0, 0.0, 2.872], [-1.573, 2.724, 2.872], [-6.295, -0.003, 4.791], [-3.152, 0.009, 4.769], [-4.724, 2.716, 4.814], [0.008, 0.002, 4.812], [-1.57, 2.728, 4.79], [-7.864, -0.894, 5.42], [-4.714, -0.896, 5.396], [-6.294, 1.793, 5.406], [-1.593, 4.552, 5.386], [-3.131, 1.81, 5.409], [-1.593, 4.589, 7.359], [-4.699, -0.927, 7.365], [-7.888, 2.722, 7.793], [-0.004, 1.822, 7.441], [-4.714, 2.722, 7.77], [-6.295, 1.766, 7.581], [-1.574, 2.798, 7.947], [-3.172, -0.015, 8.035], [-6.242, -0.122, 8.084], [-3.138, 1.817, 7.441], [-1.614, 3.2, 9.75], [-6.149, -0.766, 9.843], [-3.4, 0.059, 9.867], [-2.611, 1.728, 10.632], [-7.823, -0.137, 10.746], [-6.055, -1.719, 10.97], [-2.117, 4.567, 11.264], [-4.838, 0.138, 11.392], [-1.013, 0.955, 11.968], [-7.19, 1.918, 12.156], [-4.465, 2.71, 12.222], [-2.835, 0.949, 12.688], [-6.852, -0.887, 13.062], [-1.567, 2.83, 13.223], [-5.554, 0.988, 13.555], [-1.208, -0.019, 14.01], [-3.881, -0.766, 13.858], [-7.396, 0.995, 14.29], [-3.57, 1.851, 14.748], [-6.098, 2.835, 14.874], [-2.271, 3.704, 15.322], [-5.778, 0.006, 15.69], [-0.567, 1.969, 15.646], [-4.101, 3.719, 16.008], [-0.243, 4.587, 16.469], [-2.796, 0.118, 16.591], [-6.785, -1.738, 17.015], [-2.478, 2.739, 17.426], [-5.129, 1.969, 17.341], [-0.853, 0.981, 17.778], [-4.802, -0.836, 18.148], [-7.394, 0.116, 18.286], [-3.433, 0.99, 18.714], [-7.05, 2.747, 19.119], [-1.832, 4.669, 19.13], [-5.415, 1.013, 19.466]]}, "structure_relaxed_in_r2scan": {"lattice_angstrom": [[0.0, 5.448, 0.0], [-7.864, -2.724, 0.0], [-0.239, -1.106, 34.625]], "species": ["Mo", "Mo", "B", "Mo", "Mo", "B", "Mo", "Mo", "B", "Mo", "Mo", "B", "B", "N", "N", "N", "N", "N", "Ga", "Ga", "Ga", "Ga", "Ga", "N", "N", "N", "N", "N", "Al", "Al", "Al", "Al", "Al", "N", "N", "N", "N", "N", "Ga", "Ga", "Ga", "Ga", "Ga", "N", "N", "N", "N", "N", "Al", "Al", "Al", "Al", "Al", "N", "N", "N", "N", "N", "Ga", "Ga", "Ga", "Ga", "Ga", "N", "N", "N", "N", "N", "Al", "Al", "Al", "Al", "Al", "N", "N", "N", "N", "N", "Ga", "Ga", "Ga", "Ga", "Ga", "N", "N", "Al", "N", "Al", "N", "Al", "Al", "Al", "N", "N", "N", "N", "Mo", "Mo", "B", "Mo", "Mo", "B", "Mo", "Mo", "B", "Mo", "Mo", "B", "Mo", "Mo", "B", "Mo", "Mo", "B", "Mo", "Mo", "B", "Mo", "Mo", "B", "Mo", "Mo", "B", "Mo", "Mo", "B", "Mo", "Mo", "B"], "cartesian_positions_angstrom": [[-3.931, 3.908, -14.837], [-1.251, 3.082, -14.732], [-7.464, 2.173, -14.425], [-6.196, 0.314, -13.994], [-3.558, 1.238, -13.895], [-2.131, -0.602, -13.396], [-0.475, 1.09, -13.063], [-5.762, 3.018, -13.057], [-4.538, -0.551, -12.8], [-3.106, 3.129, -12.289], [-0.338, 3.875, -12.374], [-6.366, -0.434, -11.983], [-3.147, 0.018, -11.977], [-4.654, 2.735, -10.603], [-0.046, 5.385, -10.555], [-6.309, -0.079, -10.509], [-1.584, 2.792, -10.552], [-3.106, 0.033, -10.456], [-6.259, 1.825, -9.98], [-4.702, -0.936, -9.852], [-0.064, 1.749, -9.901], [-3.136, 1.826, -9.807], [-1.562, 4.549, -9.757], [-6.273, 1.812, -7.955], [-0.008, 1.806, -7.913], [-4.707, -0.91, -7.889], [-3.137, 1.815, -7.863], [-1.574, 4.538, -7.824], [-6.293, 0.002, -7.352], [-4.723, 2.72, -7.322], [-7.84, 2.719, -7.329], [-1.561, 2.714, -7.295], [-3.148, -0.002, -7.284], [-6.29, 0.0, -5.445], [-3.146, -0.001, -5.402], [-4.718, 2.721, -5.427], [0.013, -0.003, -5.429], [-1.566, 2.718, -5.408], [-7.854, -0.913, -4.762], [-4.724, -0.91, -4.762], [-6.286, 1.809, -4.761], [-1.564, 4.54, -4.762], [-3.145, 1.818, -4.755], [-7.864, -0.908, -2.798], [-4.718, -0.908, -2.798], [-6.291, 1.816, -2.798], [-1.573, 4.54, -2.798], [-3.145, 1.816, -2.798], [-6.291, 0.0, -2.226], [-3.145, 0.0, -2.226], [-4.718, 2.724, -2.226], [0.0, 0.0, -2.226], [-1.573, 2.724, -2.226], [-6.291, 0.0, -0.334], [-3.145, 0.0, -0.334], [-4.718, 2.724, -0.334], [0.0, 0.0, -0.334], [-1.573, 2.724, -0.334], [-7.864, -0.908, 0.334], [-4.718, -0.908, 0.334], [-6.291, 1.816, 0.334], [-1.573, 4.54, 0.334], [-3.145, 1.816, 0.334], [-7.864, -0.908, 2.3], [-4.718, -0.908, 2.3], [-6.291, 1.816, 2.3], [-1.573, 4.54, 2.3], [-3.145, 1.816, 2.3], [-6.291, 0.0, 2.872], [-3.145, 0.0, 2.872], [-4.718, 2.724, 2.872], [0.0, 0.0, 2.872], [-1.573, 2.724, 2.872], [-6.284, -0.004, 4.783], [-3.151, -0.005, 4.747], [-4.722, 2.705, 4.762], [0.031, -0.006, 4.77], [-1.565, 2.722, 4.766], [-7.857, -0.916, 5.432], [-4.707, -0.936, 5.428], [-6.27, 1.801, 5.474], [-1.568, 4.559, 5.387], [-3.147, 1.807, 5.416], [-1.571, 4.596, 7.32], [-4.698, -0.972, 7.366], [-7.871, 2.694, 7.954], [-0.011, 1.797, 7.414], [-4.661, 2.696, 8.091], [-6.266, 1.781, 7.508], [-1.59, 2.791, 7.872], [-3.173, -0.013, 7.965], [-6.25, -0.093, 8.0], [-3.134, 1.805, 7.362], [-1.743, 3.284, 9.664], [-6.23, -0.601, 9.775], [-3.466, 0.126, 9.796], [-2.769, 1.876, 10.524], [-7.942, 0.046, 10.636], [-6.227, -1.613, 10.83], [-2.174, 4.738, 11.136], [-4.93, 0.213, 11.275], [-1.098, 1.083, 11.864], [-7.258, 2.032, 12.007], [-4.62, 2.811, 12.039], [-2.962, 1.059, 12.594], [-6.964, -0.766, 12.965], [-1.702, 2.92, 13.09], [-5.602, 1.062, 13.388], [-1.325, 0.096, 13.892], [-3.951, -0.711, 13.733], [-7.582, 1.085, 14.184], [-3.66, 1.98, 14.63], [-6.198, 2.881, 14.693], [-2.234, 3.782, 15.178], [-5.88, 0.153, 15.527], [-0.635, 2.01, 15.57], [-4.394, 3.797, 15.949], [-0.287, 4.746, 16.383], [-2.92, 0.139, 16.418], [-6.57, -1.656, 16.795], [-2.591, 2.879, 17.244], [-5.161, 1.964, 17.302], [-1.225, 1.049, 17.733], [-4.817, -0.686, 18.117], [-7.498, 0.097, 18.08], [-3.172, 1.042, 18.534], [-7.158, 2.898, 18.889], [-1.827, 4.674, 19.095], [-5.805, 1.067, 19.45]]}}], "notes_on_the_results": {"notes": ["the search could add or remove atoms at the chemical potentials given, as if from a reservoir, and the interface energy includes what that gained; had the two crystals been their only source, with pure elements left over or the alloy's proportions shifted, the same cells would give 2.90 J/m², or less if those elements reacted in turn"]}, "run_times": ["structure search with the learned potential PET-MAD, 4 runs (129 to 192 atoms): 624 to 879 s each on 16 vCPUs (AMD EPYC).", "r²SCAN relaxation in our DFT code, 3 runs (129 to 192 atoms): 204 to 602 s each on 16 vCPUs (AMD EPYC, Intel Xeon).", "r²SCAN single point in our DFT code (192 atoms): 829 s on 16 vCPUs (AMD EPYC).", "r²SCAN single point in our DFT code, 2 runs (129 to 157 atoms): 143 to 334 s each on 16 vCPUs (AMD EPYC, Intel Xeon)."]}